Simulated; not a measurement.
{"formula": "RbCrUO6(NO3)", "space_group": "P2_1/c", "property": "spin–orbit splittings at the band edges", "method": {"name": "r²SCAN with spin–orbit coupling", "program": "dft", "known_error": "In our tests on 11 semiconductors with no atom heavier than tellurium, r²SCAN's split-off energies were typically 5% under the measured ones (in Carrier and Wei, arXiv:cond-mat/0403409), while its gaps are usually too narrow, and its spin splittings have had only one test against measurement (Sakano et al., arXiv:1205.3005)."}, "notes": ["The bands, and so the gap, were made self-consistent with spin–orbit coupling, with no atom moved.", "The crystal has an inversion, which with time reversal keeps every level twofold, so no band's spins are split.", "Coordinates of k are in the reciprocal axes of the conventional cell.", "The remaining notes are on the crystal's structure and ground state.", "Where empty 5f levels set the gap, that in r²SCAN can be far narrower than a hybrid functional's, and we haven't tested it against measurement.", "With spin–orbit coupling a gap in r²SCAN is usually too narrow, so it needn't be nearer the real one than the gap without."], "caution": "The crystal's structure or ground state is in some doubt; see the notes after the results.", "values": {"r²SCAN_gap_without_the_coupling_eV": 2.48, "r²SCAN_gap_with_the_coupling_eV": 2.24, "valence_top_at": "Γ", "conduction_bottom_at": "near k = (0.5, 0.25, 0)", "valence_spin_splitting_meV": 0, "valence_spin_splitting_coefficient_α_eV_Å": 0, "conduction_spin_splitting_meV": 0, "conduction_spin_splitting_coefficient_α_eV_Å": 0}, "structure": {"cell": {"a": 10.018, "b": 7.366, "c": 14.31, "beta": 122.61}, "sites": [["Rb", "4e", 0.1747, 0.0657, 0.1812], ["Cr", "4e", 0.3652, 0.5719, 0.3173], ["U", "4e", 0.326, 0.7031, 0.047], ["N", "4e", 0.1354, 0.1275, 0.4404], ["O", "4e", 0.053, 0.2412, 0.8948], ["O", "4e", 0.1443, 0.6729, 0.4857], ["O", "4e", 0.1799, 0.0209, 0.3921], ["O", "4e", 0.1844, 0.0856, 0.5405], ["O", "4e", 0.2325, 0.0783, 0.7776], ["O", "4e", 0.33, 0.6954, 0.2089], ["O", "4e", 0.3634, 0.7059, 0.4093], ["O", "4e", 0.459, 0.5284, 0.6265], ["O", "4e", 0.4934, 0.0787, 0.3871]], "relaxed_in": "r²SCAN", "starting_structure": "a calculated one from the Materials Project"}, "ground_state": {"method": "r²SCAN", "program": "dft", "energy_above_hull_meV_per_atom": 0, "magnetic_order": "none"}, "notes_on_the_results": {"notes": ["Without the coupling, neither edge is a threefold level that lies clear of the other bands, so no split-off energy is given.", "The remaining notes are on the crystal's structure and ground state.", "The ground state's band edges weren't searched for again with spin–orbit coupling, so its gap with that may be too wide."]}, "run_times": {"this_property": ["r²SCAN+SOC single point with band energies (52 atoms, 12 k-points, with a search for the band edges over many further k-points): 49 s on 16 vCPUs (AMD EPYC)."]}}